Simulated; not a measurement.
{"formula": "C3H7NO7Zn", "space_group": "P2_12_12_1", "property": "electric field gradients and quadrupole couplings", "method": {"name": "r²SCAN+rVV10", "program": "dft", "known_error": "In our tests on 74 crystals, 83 quadrupole couplings of various elements lay typically 10% from the measured ones, and within 25% four times in five, though small ones can be far off."}, "notes": ["The gradients are for atoms at rest. Vzz is the tensor's principal value of largest size. A coupling is the size of eQVzz/h, for the isotope's tabulated quadrupole moment Q (Stone, IAEA, INDC(NDS)-0833, 2021). A site's number counts its element's sites in the structure's order.", "Our tests had no ²H, and no ¹⁴N in a molecule. Where water or a CH₃, NH₃ or NH₄ group turns, a measured coupling is an average, and can be far smaller.", "The remaining notes are on the crystal's structure and ground state.", "The gap in r²SCAN+rVV10 is typically 20 to 30% too narrow, by our tests."], "caution": "Some of these results are doubtful; see the notes after them.", "structure": {"cell": {"a": 7.634, "b": 7.695, "c": 12.705}, "sites": [["N", "4a", -0.0015, 0.1284, 0.2678], ["H", "4a", 0.0393, 0.6524, 0.7145], ["H", "4a", 0.0568, 0.0951, 0.3388], ["H", "4a", 0.0926, 0.7262, 0.2192], ["H", "4a", 0.0938, 0.1697, 0.2141], ["H", "4a", 0.0905, 0.8094, 0.0399], ["H", "4a", 0.2056, 0.5243, 0.2931], ["H", "4a", 0.2261, 0.6997, 0.4704], ["Zn", "4a", 0.0623, 0.9928, 0.5858], ["C", "4a", 0.0833, 0.2197, 0.7663], ["C", "4a", 0.1877, 0.2825, 0.039], ["C", "4a", 0.178, 0.7869, 0.9721], ["O", "4a", 0.0428, 0.3577, 0.0417], ["O", "4a", 0.0853, 0.4821, 0.2762], ["O", "4a", 0.1083, 0.3666, 0.8082], ["O", "4a", 0.1383, 0.6726, 0.9065], ["O", "4a", 0.1871, 0.1192, 0.4647], ["O", "4a", 0.19, 0.1481, 0.7048], ["O", "4a", 0.2427, 0.1848, 0.1121]], "relaxed_in": "r²SCAN+rVV10", "starting_structure": "a measured one from the Crystallography Open Database"}, "values": {"sites": {"N": {"Vzz_1e21_V_per_m2": 8.83, "asymmetry": 0.13, "Vzz_axis": "towards a neighbouring O", "isotope": "14N", "quadrupole_coupling_size_MHz": 4.36, "highest_NQR_line_MHz": 3.42}, "H1": {"Vzz_1e21_V_per_m2": 2.56, "asymmetry": 0.04, "isotope": "2H", "quadrupole_coupling_size_MHz": 0.177, "highest_NQR_line_MHz": 0.134}, "H2": {"Vzz_1e21_V_per_m2": 2.58, "asymmetry": 0.05, "isotope": "2H", "quadrupole_coupling_size_MHz": 0.179, "highest_NQR_line_MHz": 0.136}, "H3": {"Vzz_1e21_V_per_m2": 2.54, "asymmetry": 0.1, "isotope": "2H", "quadrupole_coupling_size_MHz": 0.176, "highest_NQR_line_MHz": 0.136}, "H4": {"Vzz_1e21_V_per_m2": 2.21, "asymmetry": 0.08, "isotope": "2H", "quadrupole_coupling_size_MHz": 0.153, "highest_NQR_line_MHz": 0.117}, "H5": {"Vzz_1e21_V_per_m2": 2.51, "asymmetry": 0.03, "isotope": "2H", "quadrupole_coupling_size_MHz": 0.174, "highest_NQR_line_MHz": 0.131}, "H6": {"Vzz_1e21_V_per_m2": 2.73, "asymmetry": 0.27, "isotope": "2H", "quadrupole_coupling_size_MHz": 0.188, "highest_NQR_line_MHz": 0.154}, "H7": {"Vzz_1e21_V_per_m2": 2.51, "asymmetry": 0.03, "isotope": "2H", "quadrupole_coupling_size_MHz": 0.174, "highest_NQR_line_MHz": 0.132}, "Zn": {"Vzz_1e21_V_per_m2": -1.61, "asymmetry": 0.96, "isotope": "67Zn", "quadrupole_coupling_size_MHz": 4.74, "highest_NQR_line_MHz": 1.26}, "C1": {"Vzz_1e21_V_per_m2": 4.46, "asymmetry": 0.53}, "C2": {"Vzz_1e21_V_per_m2": 4.32, "asymmetry": 0.5}, "C3": {"Vzz_1e21_V_per_m2": 4.18, "asymmetry": 0.44}, "O1": {"Vzz_1e21_V_per_m2": -11.9, "asymmetry": 0.49, "isotope": "17O", "quadrupole_coupling_size_MHz": 7.37, "highest_NQR_line_MHz": 2.12}, "O2": {"Vzz_1e21_V_per_m2": 26.1, "asymmetry": 0.74, "isotope": "17O", "quadrupole_coupling_size_MHz": 16.2, "highest_NQR_line_MHz": 4.47}, "O3": {"Vzz_1e21_V_per_m2": -10.2, "asymmetry": 0.84, "isotope": "17O", "quadrupole_coupling_size_MHz": 6.33, "highest_NQR_line_MHz": 1.72}, "O4": {"Vzz_1e21_V_per_m2": -12.0, "asymmetry": 0.55, "isotope": "17O", "quadrupole_coupling_size_MHz": 7.4, "highest_NQR_line_MHz": 2.11}, "O5": {"Vzz_1e21_V_per_m2": -11.4, "asymmetry": 0.69, "isotope": "17O", "quadrupole_coupling_size_MHz": 7.05, "highest_NQR_line_MHz": 1.96}, "O6": {"Vzz_1e21_V_per_m2": -11.3, "asymmetry": 0.58, "isotope": "17O", "quadrupole_coupling_size_MHz": 7.02, "highest_NQR_line_MHz": 1.99}, "O7": {"Vzz_1e21_V_per_m2": -10.2, "asymmetry": 0.84, "isotope": "17O", "quadrupole_coupling_size_MHz": 6.33, "highest_NQR_line_MHz": 1.72}}}, "ground_state": {"method": "r²SCAN+rVV10", "program": "dft", "energy_above_hull_meV_per_atom": 222, "magnetic_order": "none"}, "notes_on_the_results": {"notes": ["Among the atoms of N, Vzz lies along 4 different directions.", "By Löwdin's projections, N's p orbital along the axis of Vzz holds 1.00 electrons, and the two across it 1.43 each on average. These counts move charge from anions to cations, so they compare only between sites with like neighbours, and to about 0.03 electron. In our tests such counts followed large changes of a gradient, but not always those of about 10%.", "Where the asymmetry is near 1, Vzz's sign and axis say little."]}, "run_times": {"this_property": ["r²SCAN+rVV10 single point with electric field gradients (76 atoms, 75 k-points): 42 s on 16 vCPUs (AMD EPYC).", "r²SCAN+rVV10 single point (76 atoms, 75 k-points): 69 s on 16 vCPUs (AMD EPYC).", "Together these used 30 vCPU-minutes."]}}